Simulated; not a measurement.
{"formula": "RbSrPO4", "space_group": "P2_1/m", "property": "spin–orbit splittings at the band edges", "method": {"name": "r²SCAN with spin–orbit coupling", "program": "dft", "known_error": "In our tests on 11 semiconductors with no atom heavier than tellurium, r²SCAN's split-off energies were typically 5% under the measured ones (in Carrier and Wei, arXiv:cond-mat/0403409), while its gaps are usually too narrow, and its spin splittings have had only one test against measurement (Sakano et al., arXiv:1205.3005)."}, "notes": ["The bands, and so the gap, were made self-consistent with spin–orbit coupling, with no atom moved.", "The crystal has an inversion, which with time reversal keeps every level twofold, so no band's spins are split.", "Coordinates of k are in the reciprocal axes of the conventional cell.", "The remaining notes are on the crystal's structure and ground state.", "The gap in r²SCAN is typically 20 to 30% too narrow, by our tests."], "caution": "The crystal's structure or ground state is in some doubt; see the notes after the results.", "structure": {"cell": {"a": 5.831, "b": 5.672, "c": 7.573, "beta": 105.69}, "sites": [["Rb", "2e", 0.2055, 0.25, 0.4373], ["Sr", "2e", 0.2698, 0.25, 0.9556], ["P", "2e", 0.7206, 0.25, 0.8197], ["O", "2e", 0.8685, 0.25, 0.0243], ["O", "2e", 0.891, 0.25, 0.6959], ["O", "4f", 0.4442, 0.5311, 0.213]], "relaxed_in": "r²SCAN", "starting_structure": "a calculated one from the Alexandria database"}, "values": {"r²SCAN_gap_without_the_coupling_eV": 5.54, "r²SCAN_gap_with_the_coupling_eV": 5.55, "valence_top_at": "near k = (0, 0.29, 0)", "conduction_bottom_at": "Γ", "valence_spin_splitting_meV": 0, "valence_spin_splitting_coefficient_α_eV_Å": 0, "conduction_spin_splitting_meV": 0, "conduction_spin_splitting_coefficient_α_eV_Å": 0}, "ground_state": {"method": "r²SCAN", "program": "dft", "energy_above_hull_meV_per_atom": 37, "magnetic_order": "none"}, "notes_on_the_results": {"notes": ["Without the coupling, neither edge is a threefold level that lies clear of the other bands, so no split-off energy is given.", "The remaining notes are on the crystal's structure and ground state.", "The crystal lies 37 meV per atom above another structure of this formula, one built by analogy with a form of KSrPO₄, in space group Pnma."]}, "run_times": {"this_property": ["r²SCAN+SOC single point with band energies (14 atoms, 36 k-points, with a search for the band edges over many further k-points): 18 s on 16 vCPUs (Intel Xeon)."]}}